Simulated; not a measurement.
{"formula": "C14H20CoN10O8", "space_group": "P-1", "property": "orbital make-up of the electronic states", "method": {"name": "r²SCAN+rVV10, with Löwdin's projections of the states", "program": "our DFT code", "known_error": "In our tests on 61 crystals, our DFT code and VASP agreed within 0.05 eV on a centre and 1 point on a share nine times in ten, but another choice of orbitals often changes a share by 10 to 60% of itself, and typically moves a centre by 0.1 eV, or by 0.3 for an early metal's d and 0.7 for a metal's p."}, "notes": ["Our DFT code projects the states on free atoms' orbitals, made orthogonal by Löwdin's method, and our own script averages over energy, so counts and shares are approximate.", "A shell's centre is the mean energy of the middle 80% of its filled states, over all its element's atoms, and its marks are the means around their 10% and 90% points. Its count includes its share of the bonds, so a formally empty shell has one too.", "Energies are from the valence-band top, and states are counted down to −12 eV. A shell may have gaps between its marks, so its centre is a mean and needn't be a level. Weight in a distant band can pull a mark far out, and the centre too.", "The shares of the highest filled and the lowest empty state are means over any states that are degenerate with them. Those within 0.3 eV can differ, since a flatter band nearby can outweigh that state.", "The rest of the states lies in shells that aren't named, such as most elements' outer s, or in no orbital, as between the atoms. Most metals' empty p shells aren't projected on, so their neighbours' counts and shares take in part of that weight.", "The remaining notes are on the crystal's structure and ground state.", "Without a U, the gap in r²SCAN+rVV10 of a compound with moments on an open d shell can be several times too narrow.", "r²SCAN+rVV10 can choose the wrong magnetic order, or give one to a crystal that really has none."], "caution": "Some of these results are doubtful; see the notes after them.", "structure": {"cell": {"a": 6.926, "b": 7.959, "c": 9.216, "alpha": 86.08, "beta": 82.67, "gamma": 67.41}, "sites": [["Co", "1a", 0, 0, 0], ["C", "2i", 0.1867, 0.7669, 0.5468], ["C", "2i", 0.2106, 0.5554, 0.3762], ["C", "2i", 0.2724, 0.4206, 0.4865], ["C", "2i", 0.2814, 0.4796, 0.6235], ["C", "2i", 0.2802, 0.2189, 0.9661], ["C", "2i", 0.3701, 0.1841, 0.6231], ["C", "2i", 0.3915, 0.3163, 0.8596], ["O", "2i", 0.1131, 0.986, 0.1974], ["O", "2i", 0.1281, 0.1921, 0.926], ["O", "2i", 0.2711, 0.7891, 0.9151], ["O", "2i", 0.35, 0.175, 0.089], ["N", "2i", 0.1715, 0.729, 0.4109], ["N", "2i", 0.1924, 0.5205, 0.2402], ["N", "2i", 0.2385, 0.6514, 0.6596], ["N", "2i", 0.3284, 0.2349, 0.4881], ["N", "2i", 0.3432, 0.3265, 0.7105], ["H", "2i", 0.1366, 0.8924, 0.2788], ["H", "2i", 0.1542, 0.9085, 0.567], ["H", "2i", 0.1143, 0.6243, 0.173], ["H", "2i", 0.2087, 0.0507, 0.1921], ["H", "2i", 0.2244, 0.3908, 0.2124], ["H", "2i", 0.2567, 0.7423, 0.8212], ["H", "2i", 0.3469, 0.455, 0.8972], ["H", "2i", 0.4062, 0.8051, 0.9038], ["H", "2i", 0.4247, 0.045, 0.664], ["H", "2i", 0.4393, 0.7513, 0.1362]], "relaxed_in": "r²SCAN+rVV10", "starting_structure": "a measured one from the Crystallography Open Database"}, "values": {"filled_shells": {"Co 3d": {"electrons_per_atom": 7.2, "centre_eV": -1.75, "lower_mark_eV": -5.3, "upper_mark_eV": 0.0}, "C 2p": {"electrons_per_atom": 2.2, "centre_eV": -6.82, "lower_mark_eV": -10.3, "upper_mark_eV": -2.4}, "O 2p": {"electrons_per_atom": 4.9, "centre_eV": -5.29, "lower_mark_eV": -9.3, "upper_mark_eV": -2.6}, "N 2p": {"electrons_per_atom": 3.4, "centre_eV": -5.47, "lower_mark_eV": -9.9, "upper_mark_eV": -2.1}, "H 1s": {"electrons_per_atom": 0.5, "centre_eV": -7.94, "lower_mark_eV": -10.1, "upper_mark_eV": -4.8}}, "shares_within_0.3_eV_of_the_valence_band_top_percent": {"Co 3d": 93, "O 2p": 5, "C 2p": 1, "the rest": 1}, "shares_within_0.3_eV_of_the_conduction_band_bottom_percent": {"Co 3d": 92, "O 2p": 4, "C 2p": 2, "H 1s": 1, "the rest": 1}, "shares_of_the_highest_filled_state_percent": {"Co 3d": 91, "O 2p": 7, "C 2p": 1, "the rest": 1}, "shares_of_the_lowest_empty_state_percent": {"Co 3d": 91, "O 2p": 4, "C 2p": 3, "H 1s": 1, "the rest": 1}, "other_spins_edge_below_the_valence_band_top_eV": 0.85, "other_spins_edge_above_the_conduction_band_bottom_eV": 0.67, "top_and_bottom_have_opposite_spins": false}, "ground_state": {"method": "r²SCAN+rVV10", "program": "our DFT code", "energy_above_hull_meV_per_atom": 127, "magnetic_order": "ferromagnetic", "kind_of_order_is_decided_in_this_method": false}, "notes_on_the_results": {"notes": ["What a shell has below the lowest energy that is counted, as in the 2s bands of N, O and F, is left out, so its count can be short. That limit may run through a band here, so the marks and centres of C 2p and H 1s may depend on it.", "The remaining notes are on the crystal's structure and ground state.", "The magnetic order is undecided, since the lowest states are too close to rank with confidence."]}, "run_times": {"this_property": ["Our DFT code, r²SCAN+rVV10 single point with density of states (53 atoms, 48 k-points, 432-point k-mesh for the density of states, spin-polarised): 9.8 min on 16 vCPUs (Intel Xeon)."]}}